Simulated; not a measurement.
{"formula": "Ag9AlS6", "space_group": "P1", "property": "spin–orbit splittings at the band edges", "method": {"name": "r²SCAN with spin–orbit coupling", "program": "dft", "known_error": "In our tests on 11 semiconductors with no atom heavier than tellurium, r²SCAN's split-off energies were typically 5% under the measured ones (in Carrier and Wei, arXiv:cond-mat/0403409), while its gaps are usually too narrow, and its spin splittings have had only one test against measurement (Sakano et al., arXiv:1205.3005)."}, "notes": ["The bands, and so the gap, were made self-consistent with spin–orbit coupling, with no atom moved.", "Coordinates of k are in the reciprocal axes of the conventional cell.", "The remaining notes are on the crystal's structure and ground state.", "r²SCAN puts Cu's and Ag's filled d levels too high, so such a compound's gap is typically 0.6 to 1.1 eV too narrow, and can close."], "caution": "Some of these results are doubtful; see the notes after them.", "values": {"r²SCAN_gap_without_the_coupling_eV": 0.47, "r²SCAN_gap_with_the_coupling_eV": 0.44, "valence_top_at": "near k = (0.06, 0.04, −0.08)", "conduction_bottom_at": "Γ", "valence_spin_splitting_meV": 33, "conduction_spin_splitting_meV": 0, "conduction_spin_splitting_coefficient_α_eV_Å": 0.13}, "structure": {"cell": {"a": 7.56, "b": 7.598, "c": 7.664, "alpha": 90.14, "beta": 119.59, "gamma": 119.65}, "sites": [["Ag", "1a", 0, 0, 0], ["Ag", "1a", 0.0237, 0.8028, 0.3918], ["Ag", "1a", 0.2794, 0.2577, 0.4509], ["Ag", "1a", 0.3288, 0.0399, 0.8709], ["Ag", "1a", 0.4788, 0.4984, 1.0019], ["Ag", "1a", 0.5169, 0.0165, 0.4621], ["Ag", "1a", 0.6052, 0.6569, 0.4301], ["Ag", "1a", 0.6902, 0.9616, 0.1507], ["Ag", "1a", 0.9335, 0.3854, 0.4745], ["Al", "1a", 0.9464, 0.496, 0.9588], ["S", "1a", 0.1761, 0.6103, 0.3173], ["S", "1a", 0.205, 0.6384, 0.8561], ["S", "1a", 0.4655, 0.2683, 0.2385], ["S", "1a", 0.6897, 0.6007, 0.8124], ["S", "1a", 0.7141, 0.1358, 0.8585], ["S", "1a", 0.9709, 0.0462, 0.5458]], "relaxed_in": "r²SCAN", "starting_structure": "a calculated one from the Alexandria database"}, "ground_state": {"method": "r²SCAN", "program": "dft", "energy_above_hull_meV_per_atom": 1, "magnetic_order": "none"}, "notes_on_the_results": {"notes": ["r²SCAN's gap with the coupling, 0.44 eV, is well under HSE06's with spin–orbit coupling, 0.96, which can make the spin splittings many times too large.", "Without the coupling, neither edge is a threefold level that lies clear of the other bands, so no split-off energy is given.", "Spins at the valence edge: the band's two branches lie 33 meV apart. The edge lies 0.091 Å⁻¹ from Γ, where time reversal makes them meet, and 24 meV higher than the band there. The mean of the two branches is higher at the edge too, and without the coupling the edge already lies 0.06 Å⁻¹ from Γ. So it has been moved by something besides the splitting, and no linear coefficient describes it. Close to Γ the band's branches part by 2αk, with α of 0.51 eV Å roughly along [2 1 0], 0.18 roughly along [1 −3 1], and next to nothing at right angles to both, which doesn't count as the edge's.", "Spins at the conduction edge: the band's two branches lie within 1 meV of each other. Near Γ they part by 2αk, with a linear coefficient α of 0.13 eV Å roughly along [1 2 0], 0.08 roughly along [3 0 1], and next to nothing at right angles to both. The spins mix Rashba's pattern with a radial one. Their component along any one axis makes up at most 71% of their squared length, with each direction of k weighted by its splitting squared. Rashba's pattern makes up 58% of the spins' squared length, with the same weights."]}, "run_times": {"this_property": ["r²SCAN+SOC single point with band energies (16 atoms, 48 k-points, with a search for the band edges over many further k-points): 2.3 min on 16 vCPUs (AMD EPYC)."]}}